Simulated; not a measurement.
{"property": "XPS core-level shifts at a defect", "host": "In₀.₅Ga₀.₅As, with In and Ga in alternate (001) planes (the real alloy is mostly random)", "formula": "InGaAs2", "space_group": "P-4m2", "defect": "a vacancy of As next to a vacancy of Ga", "symbol": "v_As–v_Ga(-2)", "charge": -2, "series": ["Core-level shifts of the host's atoms around native defects in In₀.₅Ga₀.₅As, with In and Ga in alternate (001) planes (the real alloy is mostly random)"], "method": "Every value is calculated by DFT, and not measured, in the plane-wave PAW program VASP 6.6.1. The cell has 216 sites, on a lattice from r²SCAN in our DFT code, with one mean-value k-point, a cutoff of 410 eV, a finer grid for the density than usual and the PAW files As_GW, Ga_GW and In. The Ga that gets a hole has Ga_d_GW instead, whose d shell is in the valence, both with the hole and without, but not in the relaxation or the table of atoms. The In that gets a hole has In_d instead, whose d shell is in the valence, both with the hole and without, but not in the relaxation or the table of atoms. The start is the lowest state of this charge in an earlier search of many sites, shapes and spins, in r²SCAN and HSE06. Its relaxation is in the meta-GGA r²SCAN, as a closed shell. That state's bonds, charges and core levels are used to choose at most three atoms, within 5.5 Å of the defect. On that structure, r²SCAN, the screened hybrid HSE06 and the GGA PBEsol give each one's binding energy as the difference of two total energies (ΔSCF), without and with a whole core hole. Its electron leaves the cell, the valence electrons relax, and the atoms and the other core electrons are held. The hole has no spin, and there is no spin–orbit coupling. Such an energy holds a constant of the PAW file, so only its shift is given, from a reference in the same supercell. Our own code aligns each cell with the perfect one by its far atoms' core levels, and takes out the potential of a charged defect's images, as Kumagai and Oba's point charges (Phys. Rev. B 89, 195205) in the crystal's calculated static permittivity. Bader charges are from critic2, with the smooth valence density summed in the whole density's basins, so they can differ from all-electron ones. The warm-ups start from neutral atoms' density, which in a charged cell draws a harmless warning from VASP's mixer (BRMIX).", "definitions": "A positive shift is to a higher binding energy. It's that between two peaks of one sample, with one Fermi level, in the limit of few defects. A defect that moves the Fermi level also moves all the peaks together, which isn't counted. A charged defect's own potential is counted, with no screening by free carriers or by a nearby defect of the other sign. The initial-state part is from the Kohn–Sham core level in the ground state, and the screening part is the rest, which is negative where the electrons screen the hole better than at the reference. The final state is the one that an SCF with a closed shell reached, and there are no satellites, widths or intensities. Few atoms lie beside a dilute defect, so a shift doesn't show that its peak could be seen. A small v is a vacancy.", "lab_check": "This method missed its lab check, whose mark was a mean miss of 25%. On 36 shifts of a host's atom with one or two known bonds changed, r²SCAN's mean miss was 0.63 eV, or 56% of the measured shifts' mean size (59% in HSE06 and 52% in PBEsol). Of the 34 that were measured at 0.3 eV or more, it gave 33 the right sign and 1 almost no shift, but it gave the smaller shift of Si–H in silicon the wrong sign. All are lines of O, C, Si, Ge or As, so no metal's line was checked, and none was measured at a lone defect in a bulk crystal. They are of the same bond at a surface, at an interface or in a film, where its strain, screening and charge differ. Our shift was too large in 13 of the 14 where our defect was charged (mostly O–H), and too small in 15 of the 22 where it was neutral. On 6 shifts between two forms of a guest, mostly in heavily doped or implanted samples, r²SCAN's mean miss was 2.55 eV (89%), with every sign right. Most of that miss is from two shifts in SiO₂ between forms of opposite charge, which it made about 2.5 times too large.", "known_error": "In our tests in r²SCAN, a cell about twice as large moved 35 shifts at 16 charged defects by a mean 0.02 eV (1.5% of their mean size) and at most 0.08, and 12 shifts at 6 neutral ones by a mean 0.04 eV (6%) and at most 0.15, at a deep defect in silicon. A cutoff of 600 eV with harder PAW files for the light elements moved 20 shifts by a mean 0.01 eV (0.7%). Like atoms' core levels in the perfect cells differ by up to 0.04 eV, and mostly by under 0.01, so a shift of under 0.1 eV means little. Searching 61 defects again, with three times the random moves, found a lower state at 7 of their 183 stable charges (4%).", "notes": ["Any electrons in the empty site are counted in its neighbours' Bader charges, and can be shared out unevenly among like atoms, so only their sum is reliable.", "With one k-point, atoms that should be alike beside a deep defect in silicon can differ in their places and shifts, and the most shifted of them is the one given. This host's narrow gap probably gives it the same error.", "This PAW file for As freezes the shallow 3d shell that holds the hole, which can put its shifts off, above all beside O or F. "], "lines": [{"line": "In 3d", "atom": "In2", "which": "the In whose bonds the defect changes most, or one of several such, which is on or near a site of its own, 2.1 Å from the nearest part of the defect", "neighbours_in_r²SCAN": "3 As at 2.69 to 2.76 Å and 1 In at 3.02 Å", "Bader_charge_in_r²SCAN_e": 0.52, "against": "the line of In in the perfect crystal", "shift_eV": {"r²SCAN": -0.41, "HSE06": -0.38, "PBEsol": -0.4}, "agreement_between_methods": "The three methods agree on the sign. They span 0.03 eV, or 8% of their mean size.", "parts_in_r²SCAN_eV": {"initial_state": -0.31, "screening": -0.1}, "alignment_and_images_included_in_r²SCAN_eV": -0.38, "reference_sites_in_r²SCAN": [{"neighbours": "4 As at 2.63 Å", "Bader_charge_e": 0.71}]}, {"line": "As 3d", "atom": "As5", "which": "the As whose bonds the defect changes most, or one of several such, which is on or near a site of its own, 2.3 Å from the nearest part of the defect", "neighbours_in_r²SCAN": "1 Ga at 2.42 Å and 2 In at 2.59 Å", "Bader_charge_in_r²SCAN_e": -0.57, "against": "the line of As in the perfect crystal", "shift_eV": {"r²SCAN": -1.08, "HSE06": -1.11, "PBEsol": -0.99}, "agreement_between_methods": "The three methods agree on the sign. They span 0.12 eV, or 11% of their mean size.", "parts_in_r²SCAN_eV": {"initial_state": -1.07, "screening": -0.01}, "alignment_and_images_included_in_r²SCAN_eV": -0.38, "reference_sites_in_r²SCAN": [{"neighbours": "2 Ga at 2.48 Å and 2 In at 2.63 Å", "Bader_charge_e": -0.69}]}, {"line": "Ga 2p", "atom": "Ga6", "which": "the Ga whose bonds the defect changes most, or one of several such, which is on or near a site of its own, 3.0 Å from the nearest part of the defect", "neighbours_in_r²SCAN": "3 As at 2.41 Å", "Bader_charge_in_r²SCAN_e": 0.6, "against": "the line of Ga in the perfect crystal", "shift_eV": {"r²SCAN": 0.03, "HSE06": 0.14, "PBEsol": -0.02}, "agreement_between_methods": "The three methods don't settle the sign, as at least one is within 0.1 eV of zero. They span 0.16 eV.", "parts_in_r²SCAN_eV": {"initial_state": 0.19, "screening": -0.16}, "alignment_and_images_included_in_r²SCAN_eV": -0.38, "reference_sites_in_r²SCAN": [{"neighbours": "4 As at 2.48 Å", "Bader_charge_e": 0.68}]}], "structure_in_r²SCAN": {"shape": "A 4-fold site of Ga is empty. A 4-fold site of As is empty. The two empty sites are 2.48 Å apart. Of the host's other atoms, these have drawn together: In–In from 4.15 to 3.02 Å.", "largest_force_eV_per_Å": 0.03, "triplet_above_the_closed_shell_at_this_structure_and_k_point_eV": 1.14, "primitive_cell_Å": ["4.1530 0.0000 0.0000", "0.0000 4.1530 0.0000", "0.0000 0.0000 5.9224"], "supercell_matrix": [[3, -3, 0], [3, 3, 0], [0, 0, 3]], "nearest_image_Å": 17.6}, "run_times": ["r²SCAN relaxation in VASP, with core levels and a triplet's single point (214 atoms): 1,949 s on 16 vCPUs (AMD EPYC).", "r²SCAN relaxation of the perfect cell in VASP, with core levels (216 atoms): 1,506 s on 16 vCPUs (AMD EPYC).", "r²SCAN single point in VASP, and its Bader charges in critic2, 2 runs (214 to 216 atoms): 931 to 1,158 s each on 16 vCPUs (AMD EPYC, Intel Xeon).", "r²SCAN single points without a core hole and with each, in VASP, from a semilocal warm-up, 6 runs (214 to 216 atoms): 770 to 2,804 s each on 16 vCPUs (AMD EPYC).", "HSE06 single point without a core hole, in VASP, from a semilocal warm-up, 6 runs (214 to 216 atoms): 2,126 to 3,517 s each on 16 vCPUs (AMD EPYC, Intel Xeon).", "HSE06 single point with a core hole, in VASP, from a semilocal warm-up, 6 runs (214 to 216 atoms): 2,270 to 3,586 s each on 16 vCPUs (AMD EPYC).", "PBEsol single points without a core hole and with each, in VASP, from a semilocal warm-up, 6 runs (214 to 216 atoms): 389 to 1,661 s each on 16 vCPUs (AMD EPYC, Intel Xeon).", "PBEsol single point without a core hole, in VASP, from a semilocal warm-up (216 atoms): 262 s on 16 vCPUs (AMD EPYC)."]}